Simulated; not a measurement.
{"formula": "Ag4Bi2O5", "space_group": "Pnna", "property": "Seebeck coefficient against doping and temperature", "of": {"carriers": "holes"}, "method": {"name": "Boltzmann equation at a constant relaxation time, on r²SCAN's bands with spin–orbit coupling", "program": "The DFT code and BoltzTraP2 26.3.1", "known_error": "In our only tests with gaps over 1 eV in r²SCAN, on three oxides and TiCoSb, whose gaps reach 2.2 eV, it fell short of all 14 measured coefficients, typically by a third. Our checks add no k-points between the lines that a note describes, so a value can occasionally be off by several times what they show, above all where many bands cross near an edge, as in a supercell."}, "notes": ["Each mass is that of one parabolic band with as many holes and the same conductivity or Seebeck coefficient.", "The values without an axis are for grains of all orientations side by side.", "While one sign of carrier conducts, the coefficient depends on how the relaxation time changes with energy, and not on its length. The second set of values has scattering in proportion to the density of states, which in doped crystals missed measurements by more, nearly always falling short, and sometimes had the wrong sign.", "Doping only moves the Fermi level in the static crystal's bands, which is crude at 10²¹ per cm³. Phonon drag and polarons are left out, and whether the crystal can be so doped or so heated isn't calculated.", "The remaining notes are on the crystal's structure and ground state.", "r²SCAN puts Cu's and Ag's filled d levels too high, so such a compound's gap is typically 0.8 to 1.5 eV too narrow, and can close."], "caution": "Some of these results are doubtful; see the notes after them.", "values": {"net_doping_per_cm3": [1e+18, 1e+19, 1e+20, 1e+21], "seebeck_coefficient_microvolt_per_K": {"300 K": [699, 501, 304, 117], "600 K": [767, 569, 371, 175], "900 K": [801, 603, 405, 207]}, "seebeck_coefficient_with_scattering_by_density_of_states_microvolt_per_K": {"300 K": [649, 451, 255, 82], "600 K": [754, 556, 359, 176], "900 K": [801, 603, 405, 212]}, "seebeck_coefficient_by_axis_microvolt_per_K": {"a": {"300 K": [692, 493, 297, 110], "600 K": [765, 567, 369, 175], "900 K": [800, 601, 403, 206]}, "b": {"300 K": [711, 512, 316, 135], "600 K": [786, 587, 389, 195], "900 K": [823, 625, 426, 230]}, "c": {"300 K": [698, 500, 302, 111], "600 K": [758, 559, 361, 163], "900 K": [788, 590, 391, 192]}}, "conductivity_over_relaxation_time_1e18_per_ohm_m_s": {"300 K": [0.0085, 0.084, 0.82, 6.3], "600 K": [0.005, 0.05, 0.49, 4.2], "900 K": [0.0037, 0.037, 0.37, 3.4]}, "conductivity_over_relaxation_time_by_axis_1e18_per_ohm_m_s": {"a": {"300 K": [0.007, 0.07, 0.67, 4.9], "600 K": [0.0039, 0.039, 0.39, 3.3], "900 K": [0.0029, 0.029, 0.29, 2.6]}, "b": {"300 K": [0.006, 0.06, 0.58, 4.7], "600 K": [0.004, 0.04, 0.39, 3.6], "900 K": [0.0033, 0.033, 0.33, 3.1]}, "c": {"300 K": [0.012, 0.12, 1.2, 9.2], "600 K": [0.007, 0.07, 0.69, 5.8], "900 K": [0.005, 0.05, 0.49, 4.4]}}, "undoped_seebeck_coefficient_microvolt_per_K": {"900 K": -590}, "undoped_seebeck_coefficient_with_scattering_by_density_of_states_microvolt_per_K": {"900 K": -952}, "undoped_seebeck_coefficient_by_axis_microvolt_per_K": {"a": {"900 K": null}, "b": {"900 K": -789}, "c": {"900 K": -544}}, "undoped_conductivity_over_relaxation_time_1e18_per_ohm_m_s": {"900 K": 6.4e-05}, "undoped_conductivity_over_relaxation_time_by_axis_1e18_per_ohm_m_s": {"a": {"900 K": 2.6e-05}, "b": {"900 K": 8.8e-05}, "c": {"900 K": 7.8e-05}}, "undoped_carriers_of_each_sign_per_cm3": {"900 K": 4200000000000000.0}, "fermi_level_below_the_valence_band_top_eV": {"300 K": [-0.16, -0.1, -0.03, 0.04], "600 K": [-0.37, -0.25, -0.13, 0.0], "900 K": [-0.6, -0.42, -0.24, -0.05]}, "conductivity_mass_in_electron_masses": {"300 K": [3.3, 3.3, 3.4, 4.5], "600 K": [5.7, 5.7, 5.7, 6.6], "900 K": [7.5, 7.5, 7.6, 8.4]}, "seebeck_mass_in_electron_masses": {"300 K": [4.9, 4.9, 4.9, 4.3], "600 K": [4.2, 4.2, 4.1, 3.9], "900 K": [3.6, 3.6, 3.6, 3.4]}, "highest_power_factor_over_relaxation_time_1e10_W_per_m_K2_s": {"300 K": 11, "600 K": 13, "900 K": 14}, "doping_at_that_power_factor_per_cm3": {"300 K": 4e+20, "600 K": 8e+20, "900 K": 1e+21}, "seebeck_coefficient_at_that_power_factor_microvolt_per_K": {"300 K": 183, "600 K": 191, "900 K": 207}, "gap_of_these_bands_eV": 1.94}, "structure": {"cell": {"a": 14.286, "b": 5.836, "c": 8.73}, "sites": [["Ag", "4c", 0.25, 0, 0.0632], ["Ag", "4d", 0.748, 0.25, 0.25], ["Ag", "8e", 0.0795, 0.511, 0.6427], ["Bi", "8e", 0.1114, 0.5039, 0.0845], ["O", "4c", 0.25, 0, 0.563], ["O", "8e", 0.0444, 0.0536, 0.6271], ["O", "8e", 0.115, 0.6359, 0.4185]], "relaxed_in": "r²SCAN", "starting_structure": "a measured one from the Crystallography Open Database"}, "ground_state": {"method": "r²SCAN", "program": "dft", "energy_above_hull_meV_per_atom": 6, "magnetic_order": "none"}, "notes_on_the_results": {"notes": ["The bands have a gap of 1.94 eV, against a gap of 2.03 eV without spin–orbit coupling.", "The sums count the calculated bands' states within 1.2 eV of the band edges, with BoltzTraP2's limit on the Fermi function's argument (fd._FD_XMAX) set to 60. For the second set, our script finds the mean squared velocity at each energy in bins of 0.005 meV, on up to eight randomly shifted k-meshes.", "BoltzTraP2 interpolated the bands from 414 k-points that symmetry leaves distinct, and misses further points near the edges by about 1 meV. The crystal's lattice planes lie up to 14.3 Å apart, so each k-point near a band edge was put on a line of 16 across the zone, at right angles to those planes. As a check, the sums were repeated with lines of half as many, and with a Fourier series that is smoother from one line to the next, each time with other random shifts. That changes the given tables of Seebeck coefficients and conductivities by 3% or less, with a coefficient's size taken as at least 86 μV/K and at most 500. Any that it changes by over 5%, or doesn't give, is null, as is an axis's coefficient wherever its conductivity is. So is any mass or power factor that rests on one, or itself changes by over 10%, or whose best doping isn't settled.", "The undoped values hang on the gap, and the coefficient above all on the assumption that electrons and holes have the same relaxation time. At 900 K they hold only for a perfect crystal, since a real one's defects can outnumber so few carriers. At 300 and 600 K so few carriers cross the gap that they aren't given.", "The highest power factor is sought among the dopings of 10¹⁷ to 10²¹ per cm³ that give the coefficient the carriers' own sign, and leave the Fermi level within 0.5 eV of the gap. At 900 K it is still rising at one of those limits."]}, "run_times": {"this_property": ["r²SCAN+SOC single point with band energies, 8 runs (44 atoms, 12 k-points): from 1.7 min (bands at 18 k-points) to 4.5 min (bands at 62 k-points) on 16 vCPUs, summing to 27 min.", "r²SCAN+SOC single point with band energies (44 atoms, 12 k-points, bands at 30 k-points): 6 s on one H100 GPU.", "BoltzTraP2, band interpolation and Boltzmann transport, 3 runs (44 atoms, 32 bands): from 12 s (224 irreducible k-points) to 25 s (414 irreducible k-points) on 4 vCPUs (AMD EPYC), summing to 60 s.", "Together these used 7.3 vCPU-hours and 6 s of an H100."]}}